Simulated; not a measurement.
{"material": "amorphous SiO₂/largely crystalline HfO₂ with an oxide layer of 75% Sr and 25% Ta", "family": "dipole layers between amorphous silica and largely crystalline hafnia", "design": {"dopant": "Sr", "codopant": "Ta", "share": 25}, "added_cations_1e14_per_cm2": {"Sr": 5.44, "Ta": 1.81}, "method": "Learned potentials made this structure. NEP89 quenched the two films, and PET-MAD relaxed them, and then, with every mass set to 25 u, melted the middle of the stack at 5000 K, held it at 3200 K for 4.5 ps, cooled it to 1400 K in 9 ps and then to 100 K, and relaxed it. r²SCAN at 500 eV (PAW, Γ point, dipole correction) then relaxed it for up to 12 steps, towards 0.12 eV/Å. Atoms tagged 0 stayed where the potentials put them, and those tagged 2 moved as one body. The undoped stacks' and crystalline oxides' values were calculated beforehand in the DFT code, with the same PAW files. A threshold shift is the vacuum step of a blank, which is the same stack with a layer of HfO₂, less this stack's.", "check_against_measurements": "This method missed its check: for six elements, differences between mean shifts were 0.32 V off, where 0.25 was allowed and predicting no change gives 0.44. That supports a large change's direction, and not its size. The other quantities are unchecked. Measured with Sr alone, in other stacks: the most negative of five caps of unknown dose (Kirsch et al., Applied Physics Letters, 2008), whose shifts were 0.25 to 0.6 V in size (Sivasubramani et al., VLSI Symposium 2007).", "limits": "There is no silicon channel, gate metal or fixed charge, and the layer was put at the interface by hand. The potentials have no explicit long-range electrostatics. PET-MAD's energies favour large dipoles more than r²SCAN's do, so it probably exaggerates differences between layers. The slab's free faces can set its gap. The melt's height is fixed by an assumed volume for each oxide, which the added thickness mostly repeats.", "note": "This is one small glass. Its step scatters from glass to glass by 0.6 to 1.2 V, depending on the layer, so only the mean of many is a prediction. A state's shares are as the DFT code divides it among the atoms, and another division would give other shares.", "zero_of_the_shifts": "The blank only adds HfO₂ to HfO₂, which should shift nothing, yet its vacuum step lies 0.26 ± 0.05 V from that of the stack with no layer, for an unknown cause. So the zero of these shifts is unsure by about that much, and those from the blank were mostly more negative than the measured ones.", "threshold_shift_of_all_cells_V": {"mean": -0.908, "standard_error": 0.078, "cells": 128, "mean_from_the_stack_with_no_layer": -0.643}, "r2SCAN": {"vacuum_step_hafnia_less_silica_eV": 1.459, "slab_gap_eV": 2.904, "highest_filled_state_shares": {"Si": 0.0, "O": 0.95, "Hf": 0.05, "Sr": 0.0, "Ta": 0.0}, "lowest_empty_state_shares": {"Si": 0.23, "O": 0.71, "Hf": 0.0, "Sr": 0.06, "Ta": 0.0}, "threshold_shift_V": -2.968, "largest_force_left_eV_per_angstrom": 0.231, "dopants": {"Sr": {"effective_coordination_number": 5.09, "oxygen_bond_angstrom": 2.508, "share_of_its_oxygens_on_Si": 0.54, "share_of_its_oxygens_on_Hf": 0.58}, "Ta": {"effective_coordination_number": 4.63, "oxygen_bond_angstrom": 1.921, "share_of_its_oxygens_on_Si": 0.3, "share_of_its_oxygens_on_Hf": 0.6}}, "Si_O_Si_bridges": 41, "oxygens_on_one_Si": 14, "O_O_bonds": 0}, "structure_from_the_learned_potentials": {"cell_angstrom": [10.5, 10.5, 29.0], "elements": "Si O O O O O O Si O Si O O Si O Si Si O O O O O O O Si O Si Si Si O Si O O Si O Si O O O Si Si O O O O O O Si Si O O O O O O Si Si O O O O O Si Si O O O O Si O Si O Si O Hf Hf O Hf Hf Hf O O Hf Hf O O Hf Hf O Hf O O O O O O O Hf O Hf Hf O O O Hf O O O O O O Hf O O Hf O O O Hf O O O Hf O O O Hf O Hf O O O O O O O Hf Hf O Hf Hf O O O O O O Sr Sr O O O Ta Sr Sr O O O Ta Sr O O O Sr", "tags": "0001010101010001011001101010100111000001011010011110001100101100101111101222212122212212112121222111122122112211111112222221122111212121122121111111111111111111111", "positions_angstrom": [[4.192, 7.309, 6.14], [10.113, 2.678, 6.816], [5.676, 0.878, 5.018], [5.652, 1.591, 11.579], [7.445, 2.252, 6.524], [3.581, 8.583, 12.358], [2.158, 2.069, 6.295], [3.567, 8.939, 10.808], [2.629, 6.923, 5.913], [1.046, 6.284, 15.295], [1.363, 6.406, 8.241], [2.527, 8.038, 9.943], [7.486, 5.762, 8.474], [6.693, 7.176, 8.361], [5.198, 10.013, 5.837], [9.562, 1.445, 10.204], [8.448, 8.192, 6.274], [7.784, 5.419, 10.012], [8.221, 7.98, 10.795], [10.499, 6.681, 5.873], [5.989, 3.708, 5.15], [3.178, 2.66, 10.676], [10.486, 8.396, 9.403], [3.377, 1.341, 7.09], [0.895, 1.994, 13.201], [1.363, 6.176, 6.613], [10.204, 2.941, 12.801], [5.959, 2.256, 5.9], [3.379, 0.002, 10.771], [1.162, 3.162, 6.976], [6.44, 9.789, 6.858], [8.928, 4.658, 17.881], [1.158, 7.274, 9.62], [9.256, 10.429, 10.747], [8.837, 1.728, 7.121], [5.156, 6.067, 5.781], [8.263, 9.516, 8.677], [6.666, 4.734, 7.52], [5.213, 7.354, 8.978], [0.098, 5.921, 12.359], [4.788, 8.552, 5.234], [2.531, 8.92, 14.82], [4.797, 6.065, 9.856], [4.737, 2.256, 7.0], [9.241, 2.423, 11.477], [1.644, 3.34, 8.532], [6.424, 5.077, 5.926], [2.889, 9.72, 16.169], [9.122, 3.245, 14.01], [3.959, 2.554, 13.291], [0.588, 7.44, 16.297], [8.926, 6.031, 7.791], [8.643, 1.626, 8.728], [3.774, 10.405, 6.506], [4.471, 2.686, 11.781], [7.835, 6.469, 11.286], [4.245, 7.67, 7.738], [7.83, 5.786, 5.426], [5.046, 8.644, 9.987], [1.404, 4.589, 6.29], [0.705, 6.459, 10.947], [9.109, 9.02, 9.948], [8.938, 6.659, 6.28], [8.978, 0.225, 6.508], [0.43, 4.356, 12.408], [2.813, 1.052, 8.588], [5.286, 4.059, 11.43], [2.102, 2.158, 9.584], [0.671, 1.523, 10.007], [4.996, 5.638, 11.452], [6.368, 6.427, 11.925], [8.029, 9.513, 7.066], [7.916, 9.511, 20.356], [9.513, 1.462, 23.555], [4.266, 9.295, 22.454], [0.767, 7.856, 23.979], [6.014, 1.46, 23.556], [9.433, 5.252, 19.792], [9.513, 6.711, 23.554], [0.403, 9.353, 20.155], [2.515, 8.178, 22.162], [7.763, 9.298, 22.457], [2.515, 6.708, 23.551], [4.504, 9.544, 20.317], [0.761, 5.415, 23.921], [0.764, 4.044, 22.453], [0.538, 8.367, 18.346], [7.759, 5.418, 23.928], [5.739, 0.667, 19.802], [4.029, 1.608, 19.524], [7.766, 2.61, 23.981], [6.126, 9.648, 18.353], [6.015, 2.93, 22.166], [6.015, 1.616, 17.738], [7.766, 7.859, 23.982], [4.264, 7.856, 23.98], [7.763, 4.048, 22.456], [2.606, 4.563, 18.394], [7.571, 8.157, 18.965], [7.495, 3.012, 18.19], [9.028, 7.895, 17.773], [2.515, 2.928, 22.16], [4.262, 2.607, 23.98], [4.321, 8.258, 18.855], [7.76, 0.168, 23.93], [9.502, 0.209, 21.97], [6.993, 0.034, 15.271], [7.82, 6.546, 20.05], [0.767, 2.606, 23.979], [2.51, 0.204, 21.969], [2.347, 5.833, 19.831], [4.228, 6.709, 20.149], [9.742, 10.249, 17.963], [2.402, 2.75, 19.223], [2.639, 5.959, 15.16], [0.433, 4.778, 15.578], [1.933, 2.262, 17.243], [0.765, 9.294, 22.453], [9.513, 8.182, 22.166], [6.01, 0.207, 21.97], [0.761, 0.165, 23.923], [4.264, 4.045, 22.453], [2.511, 5.454, 21.968], [7.761, 1.484, 19.595], [4.199, 4.201, 20.401], [6.015, 6.708, 23.555], [6.008, 5.457, 21.968], [5.828, 5.405, 19.869], [0.598, 1.631, 19.345], [0.364, 6.631, 19.479], [4.265, 0.165, 23.925], [2.443, 7.609, 18.628], [6.016, 8.181, 22.166], [3.724, 0.58, 15.68], [9.502, 5.458, 21.969], [5.582, 0.11, 16.567], [9.58, 0.44, 19.923], [9.514, 2.932, 22.166], [2.515, 1.459, 23.553], [3.632, 7.312, 13.953], [4.264, 5.414, 23.924], [4.167, 9.003, 16.916], [7.255, 3.484, 15.986], [0.832, 4.216, 20.32], [9.386, 2.381, 17.032], [7.729, 4.047, 20.24], [2.396, 3.322, 15.005], [2.587, 0.332, 13.157], [8.406, 5.905, 15.409], [0.607, 6.704, 13.697], [3.803, 5.933, 12.444], [9.017, 4.27, 15.838], [9.161, 9.003, 15.55], [5.48, 0.546, 9.575], [1.746, 9.915, 17.317], [8.972, 6.058, 12.327], [0.234, 0.477, 15.434], [0.348, 1.164, 17.114], [6.949, 2.029, 13.823], [5.919, 7.05, 18.342], [6.014, 4.324, 18.236], [5.301, 7.359, 14.74], [6.094, 5.763, 16.223]]}, "structure_after_r2SCAN": {"cell_angstrom": [10.5, 10.5, 29.0], "elements": "Si O O O O O O Si O Si O O Si O Si Si O O O O O O O Si O Si Si Si O Si O O Si O Si O O O Si Si O O O O O O Si Si O O O O O O Si Si O O O O O Si Si O O O O Si O Si O Si O Hf Hf O Hf Hf Hf O O Hf Hf O O Hf Hf O Hf O O O O O O O Hf O Hf Hf O O O Hf O O O O O O Hf O O Hf O O O Hf O O O Hf O O O Hf O Hf O O O O O O O Hf Hf O Hf Hf O O O O O O Sr Sr O O O Ta Sr Sr O O O Ta Sr O O O Sr", "tags": "0001010101010001011001101010100111000001011010011110001100101100101111101222212122212212112121222111122122112211111112222221122111212121122121111111111111111111111", "positions_angstrom": [[4.192, 7.309, 6.14], [10.113, 2.678, 6.816], [5.676, 0.878, 5.018], [5.295, 1.5, 11.954], [7.445, 2.252, 6.524], [3.664, 8.577, 12.399], [2.158, 2.069, 6.295], [3.525, 8.828, 10.842], [2.629, 6.923, 5.913], [0.606, 5.918, 15.056], [1.363, 6.406, 8.241], [2.488, 7.818, 10.103], [7.486, 5.762, 8.474], [6.693, 7.176, 8.361], [5.198, 10.013, 5.837], [9.519, 1.339, 10.157], [8.448, 8.192, 6.274], [7.731, 5.363, 9.999], [8.178, 7.901, 10.773], [10.499, 6.681, 5.873], [5.989, 3.708, 5.15], [3.097, 2.571, 10.725], [10.476, 8.341, 9.409], [3.377, 1.341, 7.09], [0.535, 1.774, 13.272], [1.363, 6.176, 6.613], [9.921, 2.737, 12.721], [5.959, 2.256, 5.9], [3.177, -0.147, 10.669], [1.162, 3.162, 6.976], [6.44, 9.789, 6.858], [8.125, 4.077, 17.41], [1.102, 7.183, 9.63], [9.283, 10.325, 10.737], [8.837, 1.728, 7.121], [5.156, 6.067, 5.781], [8.263, 9.516, 8.677], [6.666, 4.734, 7.52], [5.213, 7.354, 8.978], [-0.036, 5.632, 12.151], [4.788, 8.552, 5.234], [1.7, 8.704, 14.283], [4.802, 6.03, 9.814], [4.737, 2.256, 7.0], [9.029, 2.253, 11.37], [1.644, 3.34, 8.532], [6.424, 5.077, 5.926], [1.923, 9.362, 15.744], [8.721, 3.046, 13.765], [3.505, 2.824, 13.403], [-0.178, 7.056, 15.83], [8.926, 6.031, 7.791], [8.643, 1.626, 8.728], [3.774, 10.405, 6.506], [4.262, 2.751, 12.015], [7.748, 6.398, 11.277], [4.245, 7.67, 7.738], [7.83, 5.786, 5.426], [5.005, 8.629, 9.99], [1.404, 4.589, 6.29], [0.51, 6.19, 10.74], [9.082, 8.941, 9.936], [8.938, 6.659, 6.28], [8.978, 0.225, 6.508], [0.179, 4.061, 12.136], [2.813, 1.052, 8.588], [5.156, 4.01, 11.456], [2.052, 2.138, 9.589], [0.624, 1.48, 9.968], [4.901, 5.601, 11.422], [6.276, 6.388, 11.912], [8.029, 9.513, 7.066], [6.871, 8.775, 19.801], [8.476, 0.692, 22.994], [3.229, 8.526, 21.894], [-0.27, 7.087, 23.418], [4.978, 0.69, 22.995], [8.477, 4.629, 19.329], [8.476, 5.942, 22.993], [-0.598, 8.675, 19.661], [1.478, 7.409, 21.601], [6.726, 8.528, 21.897], [1.478, 5.938, 22.99], [3.501, 8.778, 19.75], [-0.276, 4.646, 23.36], [-0.272, 3.275, 21.892], [-0.416, 7.708, 17.901], [6.722, 4.648, 23.367], [4.748, -0.101, 19.29], [3.072, 0.868, 18.903], [6.729, 1.841, 23.421], [5.167, 8.917, 17.807], [4.978, 2.161, 21.605], [5.225, 0.929, 17.009], [6.729, 7.09, 23.421], [3.227, 7.087, 23.419], [6.726, 3.278, 21.895], [1.601, 3.801, 17.798], [6.592, 7.416, 18.412], [6.557, 2.326, 17.673], [8.14, 7.111, 17.34], [1.478, 2.158, 21.6], [3.226, 1.838, 23.419], [3.348, 7.511, 18.281], [6.723, -0.601, 23.369], [8.466, -0.561, 21.41], [6.231, -0.768, 14.83], [6.786, 5.838, 19.542], [-0.27, 1.837, 23.418], [1.473, -0.566, 21.408], [1.391, 5.081, 19.289], [3.251, 5.956, 19.587], [8.712, 9.529, 17.463], [1.369, 1.994, 18.75], [2.231, 5.704, 15.2], [-0.179, 4.494, 15.228], [0.787, 1.562, 16.776], [-0.272, 8.525, 21.893], [8.476, 7.413, 21.606], [4.973, -0.562, 21.409], [-0.276, -0.604, 23.362], [3.228, 3.276, 21.892], [1.474, 4.684, 21.408], [6.706, 0.775, 19.092], [3.127, 3.452, 19.813], [4.978, 5.939, 22.994], [4.972, 4.687, 21.407], [4.836, 4.66, 19.28], [-0.43, 0.926, 18.925], [-0.576, 5.963, 19.043], [3.228, -0.604, 23.365], [1.464, 6.889, 18.102], [4.979, 7.412, 21.606], [2.882, 0.171, 15.368], [8.465, 4.688, 21.408], [4.744, -0.674, 16.018], [8.54, -0.245, 19.403], [8.477, 2.163, 21.606], [1.478, 0.689, 22.992], [3.093, 7.188, 13.835], [3.227, 4.645, 23.364], [3.05, 8.478, 16.492], [6.625, 3.105, 15.415], [-0.157, 3.498, 19.758], [8.292, 1.67, 16.667], [6.726, 3.34, 19.638], [1.906, 3.0, 15.326], [2.375, 0.342, 12.957], [7.553, 5.598, 14.987], [0.662, 6.348, 13.403], [3.642, 5.91, 12.33], [8.289, 4.043, 15.474], [8.101, 8.116, 15.045], [5.243, 0.67, 9.831], [0.675, 9.43, 16.766], [8.871, 5.959, 12.317], [-1.207, -0.081, 14.839], [-0.779, 0.448, 16.544], [7.103, 1.197, 13.934], [4.95, 6.302, 17.768], [5.034, 3.635, 17.592], [4.681, 7.32, 14.807], [5.092, 5.055, 15.585]]}, "run_times": ["melt and quench of 2 cells with the learned potential PET-MAD, 64 runs (163 atoms): 2,571 to 5,003 s each on 4 vCPUs (AMD EPYC, Intel Xeon).", "r²SCAN relaxation, 128 runs (163 atoms): 130 to 856 s each on 16 vCPUs (AMD EPYC, Intel Xeon).", "HSE06 single point, 4 runs (163 atoms): 419 to 709 s each on 16 vCPUs (AMD EPYC, Intel Xeon)."]}